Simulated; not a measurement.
{"material": "amorphous Ta₇₇Sc₁₆Hf₇ oxide", "family": "amorphous high-κ oxides", "design": {"base": "Ta", "second": "Sc", "second_percent": 16, "third": "Hf", "third_percent": 7, "fourth": null, "fourth_percent": 0, "nitrogen": 0}, "nominal_atomic_percent": {"Hf": 2.12, "O": 69.74, "Sc": 4.84, "Ta": 23.3}, "method": "One cell of this glass, which learned potentials quenched from the melt and DFT then relaxed. One cell's values scatter about the glass's. Springs kept the hot anions from pairing. So fast a quench leaves more disorder than a real glass has, and the composition may really crystallise or unmix. VASP then calculated the cells in r²SCAN+rVV10 at one k-point, without spin. A cell counts as relaxed if no force is over 0.15 eV/Å. A learned potential proposes how the ions follow a strain or a field, and directions in which it slides are pinned. That can leave one cell's modulus a fifth too high. The moduli are Voigt's averages, an upper bound. Neighbours are counted within 1.32 times the cation's usual distance to its three nearest anions, and their means are over the cations. The mean bond length averages each kind of bond's median. The formation energy is from the elements' crystals and molecules, whose runs had their own cutoff and k-meshes, with no correction. The electrons' responses are plain r²SCAN's. The spectrum is of independent electrons on a finer mesh, with the empty bands raised by HSE06's shift. Tauc's line is fitted where α is 30,000 to 200,000 per cm, and no gap is given where it ends well below the cells' lowest transitions. The index is at 633 nm, from ε∞ in a finite field, with that spectrum's dispersion.", "check_against_measurements": {"summary": "Against measurements on dense films and bulk glasses of oxides and oxynitrides, this method's mean error, and its root-mean-square error in a change, were: density 1% low and 5% (45 cases); Young's modulus 18% low and 21% (29 cases); index 1% high and 3% (34 cases); dielectric constant κ 3% low and 37% (76 cases); Tauc gap 13% low and 23% (31 cases, and 1 with no value). Over amorphous materials of all sorts, they were 1% high and 2% for 50 bond lengths, and 1% high and 13% for 53 coordination numbers. No formation energy or thermal conductivity was compared.", "properties": {"density": {"bar": "met", "least_change_taken_as_resolved": "12%"}, "Young's modulus": {"bar": "missed, with an error in a change of 21% (23% among films), against a bar of 11% and 64% for predicting no change", "least_change_taken_as_resolved": "26%"}, "refractive index": {"bar": "missed, with an error in a change of 4.1% among films, against a bar of 3.5% and 19% for predicting no change", "least_change_taken_as_resolved": "7%"}, "dielectric constant κ": {"bar": "missed, with an error in a change of 37% (45% among films), against a bar of 15% and 90% for predicting no change", "least_change_taken_as_resolved": "57%"}, "Tauc gap": {"bar": "missed, with an error in a change of 23%, against a bar of 9% and 39% for predicting no change", "least_change_taken_as_resolved": "26%"}, "mean bond length": {"bar": "missed, with an error in a change of 2.7% among films, against a bar of 2% and 22% for predicting no change", "least_change_taken_as_resolved": "4%"}, "mean coordination number": {"bar": "missed, with an error in a change of 13% (15% among films), against a bar of 10% and 69% for predicting no change", "least_change_taken_as_resolved": "17%"}}}, "atoms_in_the_cell": {"Hf": 2, "O": 69, "Sc": 5, "Ta": 23}, "density_g_per_cm3": 7.753, "youngs_modulus_gpa": 109.0, "mean_coordination": 6.067, "mean_bond_length_angstrom": 2.007, "formation_energy_ev_per_atom": -3.181, "static_dielectric_constant": 22.903, "refractive_index": 2.171, "tauc_gap_ev": 4.742, "bulk_modulus_gpa": 83.96, "shear_modulus_gpa": 42.458, "electronic_dielectric_constant": 4.523, "hse06_gap_between_levels_at_gamma_ev": 4.811, "failures": [], "structure_from_the_learned_potential": {"cubic_cell_side_angstrom": 11.11, "positions_angstrom": {"Hf": [[10.921, 7.995, 3.878], [4.44, 3.276, 7.968]], "O": [[7.171, 6.321, 1.827], [7.98, 11.095, 3.742], [3.741, 10.826, 5.993], [8.905, 8.239, 4.58], [6.257, 9.263, 5.482], [3.144, 9.393, 3.831], [7.211, 1.507, 1.754], [9.765, 7.053, 0.043], [3.919, 2.804, 9.776], [7.462, 5.468, 8.886], [8.582, 2.123, 10.761], [10.102, 6.639, 8.163], [4.412, 7.134, 2.356], [10.021, 1.65, 3.27], [10.657, 10.338, 9.641], [10.283, 0.06, 0.949], [1.793, 5.228, 5.925], [6.654, 2.992, 8.364], [10.487, 4.266, 1.339], [0.393, 4.407, 7.9], [1.683, 0.439, 2.964], [6.671, 8.911, 2.498], [8.645, 2.978, 6.367], [1.366, 3.401, 3.272], [9.518, 9.513, 6.748], [3.44, 4.684, 4.229], [8.459, 5.021, 11.044], [7.678, 6.58, 6.276], [6.168, 3.64, 10.89], [0.226, 3.213, 5.55], [4.771, 0.874, 0.401], [7.161, 7.692, 10.767], [7.637, 10.537, 0.104], [5.526, 3.866, 6.171], [2.142, 10.493, 0.164], [4.971, 0.155, 3.235], [2.99, 0.178, 9.046], [0.34, 1.522, 8.014], [10.99, 10.008, 4.323], [10.05, 6.616, 2.631], [8.205, 8.197, 8.418], [3.714, 2.231, 4.457], [1.079, 2.107, 0.683], [8.81, 0.52, 8.634], [5.083, 1.493, 7.163], [10.881, 7.141, 5.875], [5.666, 10.498, 8.994], [5.332, 7.712, 7.861], [3.062, 3.801, 0.906], [1.676, 1.124, 5.296], [2.192, 6.936, 8.172], [3.48, 8.825, 9.551], [6.008, 5.461, 4.283], [4.214, 7.16, 5.461], [7.243, 0.469, 6.412], [6.689, 2.401, 4.486], [5.237, 3.341, 2.268], [9.373, 3.467, 8.738], [1.063, 10.187, 7.508], [1.587, 7.089, 3.909], [2.732, 2.874, 6.935], [10.107, 0.887, 6.077], [4.768, 6.696, 10.727], [5.103, 9.352, 0.551], [1.098, 7.966, 10.405], [8.33, 3.886, 2.848], [4.4, 5.307, 8.077], [1.424, 5.84, 1.22], [0.424, 8.755, 2.013]], "Sc": [[1.543, 9.628, 9.419], [5.601, 10.584, 6.969], [6.185, 10.83, 1.596], [5.729, 6.08, 6.302], [2.337, 0.783, 7.275]], "Ta": [[0.35, 7.33, 0.796], [3.425, 0.234, 4.201], [4.64, 2.845, 0.443], [9.042, 0.329, 10.553], [7.46, 9.366, 4.144], [4.325, 10.479, 10.183], [8.409, 6.851, 9.707], [0.814, 6.09, 7.241], [7.813, 3.664, 9.778], [9.086, 7.62, 6.776], [10.328, 10.842, 7.755], [4.096, 7.012, 8.944], [6.889, 2.259, 6.504], [5.16, 3.878, 4.063], [11.091, 0.704, 4.507], [0.991, 0.344, 1.212], [8.094, 1.999, 3.209], [2.152, 3.467, 5.119], [8.862, 5.343, 1.78], [3.386, 7.555, 3.898], [1.233, 3.912, 1.525], [5.814, 7.498, 1.054], [10.421, 2.925, 7.229]]}}, "structure_relaxed_by_dft": {"cubic_cell_side_angstrom": 10.779, "positions_angstrom": {"Hf": [[0.03, 8.118, 3.584], [4.311, 3.051, 7.865]], "O": [[6.895, 6.284, 1.846], [7.518, 0.268, 2.96], [3.613, 10.067, 6.147], [8.672, 8.511, 4.198], [6.523, 8.422, 5.56], [2.195, 8.551, 4.119], [5.964, 1.83, 1.865], [10.422, 7.063, 10.317], [4.051, 3.416, 9.786], [7.246, 5.841, 8.574], [8.575, 1.887, 0.661], [9.667, 6.723, 7.632], [4.204, 7.215, 2.355], [9.378, 1.923, 3.416], [9.681, 9.264, 9.285], [9.882, 10.304, 0.935], [1.686, 5.114, 5.584], [6.429, 3.086, 8.082], [10.459, 4.632, 1.551], [0.143, 4.373, 7.596], [2.473, 0.06, 2.532], [6.479, 8.766, 2.404], [8.371, 2.829, 6.415], [1.086, 2.689, 3.388], [9.767, 9.125, 6.339], [3.076, 4.608, 3.733], [8.524, 5.447, 10.575], [7.554, 6.013, 5.836], [6.494, 3.567, 10.77], [0.272, 2.838, 5.62], [4.416, 0.917, 0.323], [7.285, 7.859, 10.573], [7.052, 10.507, 0.184], [5.362, 3.798, 5.973], [1.858, 10.132, 10.525], [4.917, 10.177, 3.739], [3.348, 1.046, 8.718], [0.419, 1.334, 7.995], [0.031, 10.249, 3.526], [9.728, 6.978, 2.258], [7.754, 8.256, 7.803], [3.764, 2.412, 4.311], [0.625, 1.642, 0.824], [8.74, 0.756, 8.573], [5.117, 1.346, 6.888], [10.457, 6.905, 5.268], [5.517, 10.172, 8.777], [5.064, 7.615, 7.698], [2.991, 2.8, 1.52], [1.821, 0.775, 5.079], [1.782, 6.842, 7.983], [3.201, 8.757, 8.926], [5.215, 5.699, 4.231], [3.694, 7.052, 5.563], [6.939, 0.21, 5.584], [6.599, 2.61, 4.171], [5.083, 4.19, 2.038], [9.133, 3.307, 8.993], [1.111, 9.753, 7.774], [1.419, 6.479, 2.929], [2.646, 2.742, 6.752], [9.774, 0.782, 6.033], [4.843, 6.538, 10.352], [4.716, 9.166, 0.506], [2.217, 7.158, 10.579], [8.034, 4.036, 2.604], [4.123, 5.207, 7.802], [1.828, 4.814, 0.525], [0.882, 8.542, 1.675]], "Sc": [[1.123, 8.434, 9.404], [5.533, 9.796, 6.866], [5.62, 10.608, 1.674], [5.48, 6.114, 6.259], [2.276, 0.599, 7.165]], "Ta": [[0.902, 6.442, 0.959], [3.103, 10.205, 4.278], [4.69, 2.859, 0.659], [8.678, 0.224, 10.463], [7.058, 9.545, 4.045], [3.989, 10.323, 9.764], [8.496, 7.257, 9.334], [0.556, 6.022, 6.829], [7.474, 4.114, 9.307], [8.468, 7.571, 6.115], [10.081, 10.327, 7.67], [3.792, 6.841, 8.788], [6.624, 2.152, 6.064], [5.018, 3.845, 3.868], [10.689, 1.161, 4.457], [1.002, 10.448, 1.353], [7.793, 2.162, 2.373], [2.136, 3.311, 4.985], [8.63, 5.545, 1.667], [3.248, 6.582, 3.857], [1.174, 3.258, 1.528], [5.628, 7.483, 1.055], [10.013, 2.692, 7.371]]}}, "run_times": ["melt and quench on the learned potential PET-MAD-S 1.6 (with VASP's single points, to correct its pressure), 6 runs (99 to 100 atoms): 3,561 to 4,285 s each on 4 vCPUs (Intel Xeon).", "r²SCAN+rVV10 relaxation in VASP, 6 runs (99 to 100 atoms): 727 to 2,853 s each on 16 vCPUs (AMD EPYC, Intel Xeon).", "r²SCAN response to a field in VASP, 4 runs (99 atoms): 1,836 to 2,640 s each on 16 vCPUs (AMD EPYC, Intel Xeon).", "r²SCAN+rVV10 force constants in VASP, 4 runs (99 atoms): 722 to 962 s each on 16 vCPUs (AMD EPYC).", "r²SCAN+rVV10 elastic constants in VASP, 6 runs (99 to 100 atoms): 1,119 to 1,701 s each on 16 vCPUs (AMD EPYC, Intel Xeon).", "HSE06 levels in VASP, 4 runs (99 atoms): 286 to 364 s each on 16 vCPUs (AMD EPYC, Intel Xeon).", "r²SCAN optical spectrum in VASP, 4 runs (99 atoms): 674 to 930 s each on 16 vCPUs (Intel Xeon).", "r²SCAN response to a field in VASP (again, by damped steps, as the Born charges had missed their sum rule) (99 atoms): 2,660 s on 16 vCPUs (Intel Xeon)."]}